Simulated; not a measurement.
{"formula": "LuPd2Ge", "space_group": "Pnma", "property": "Bader charges", "method": {"name": "r²SCAN, with Bader's analysis of the density", "program": "our DFT code", "known_error": "In our tests on over 100 crystals, our DFT code's and VASP's mean charges of an element differed by 0.01 e in the median, and by about 0.3 e at most, in perchlorates, where our DFT code's match a calculation with all the electrons."}, "notes": ["A Bader charge is not an oxidation state: in a salt it's usually smaller, and in an alloy it also counts how the atoms share the space.", "Our own script averages the atoms' charges, and gives any maximum of the density on a bond between two like atoms of a non-metal or metalloid to those atoms.", "Electrons between the atoms, as in an electride, count as an atom's unless the density has a maximum there."], "values": {"mean_charges_e": {"Lu": 1.73, "Pd": -0.79, "Ge": -0.15}, "mean_basin_volumes_Å3": {"Lu": 14.6, "Pd": 19.9, "Ge": 16.0}}, "structure": {"cell": {"a": 7.202, "b": 7.093, "c": 5.512}, "sites": [["Lu", "4c", 0.0262, 0.25, 0.1444], ["Pd", "8d", 0.1849, 0.0512, 0.5854], ["Ge", "4c", 0.3806, 0.25, 0.8582]], "relaxed_in": "r²SCAN", "starting_structure": "a calculated one from the Materials Project"}, "ground_state": {"method": "r²SCAN", "program": "our DFT code", "energy_above_hull_meV_per_atom": 0, "magnetic_order": "none"}, "run_times": {"this_property": ["Our DFT code, r²SCAN single point with Bader charges (16 atoms, 300 k-points): 29 s on 16 vCPUs (AMD EPYC)."]}}